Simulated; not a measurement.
{"property": "core-level binding energies and their shifts (XPS)", "surface": "α-cristobalite SiO₂(101) with 2.4 OSiMe₃ and 2.4 OH per nm²", "species": "triazole (1,2,4-triazole), adsorbed whole. No atom of it is within bonding distance of the surface. It donates 1 hydrogen bond and accepts 1 hydrogen bond.", "structure_from": "r²SCAN+rVV10 in our DFT code relaxed it, after a search with a learned potential. It's the lowest structure found in which the adsorbate stays whole, and its reactions, which may lead lower, weren't searched for. In that functional it lies at -0.90 eV from the clean slab and the free adsorbate.", "series": ["Core levels after adsorption of aromatic rings on α-cristobalite SiO₂(101) with 2.4 OSiMe₃ and 2.4 OH per nm², changing the ring", "Core levels after adsorption of triazole on the metals, nitrides and oxides that meet in selective deposition, changing the surface"], "slab": "The slab was cut from the bulk crystal, with two sheets of tetrahedra. Its lowest layers are held at the bulk's places, and their cut bonds are capped with H. Its top was annealed with the learned potential PET-MAD-S 1.6, and r²SCAN+rVV10 then chose among several forms. SiMe₃ took the place of H in half of the silanols. Here its cell has 64 O, 36 Si, 51 H, 14 C and 3 N in all, on 1.63 nm², which makes 0.61 of the added species per nm². The groups are crowded, and this is one of several ways to place them.", "definition": "A binding energy is the energy that takes one electron out of that atom's core shell, with the other electrons relaxed and the nuclei held, as in the main line of an X-ray photoelectron spectrum (XPS). It counts from the clean face's vacuum level, with the substrate's own lines held where they are on the clean face, as spectra are aligned in practice. A measured spectrum counts from the sample's Fermi level, and so lies several eV lower, so it's the distances between the lines here, the substrate's included, that compare with one. A shift is this line less the other, so that a positive one is a higher binding energy. Its initial-state part is the change in the depth of the shell's Kohn–Sham level without a hole, and its final-state part is the rest, which is negative where the hole is better screened. Satellites, multiplets and vibrations are left out.", "method": "Plane-wave PAW DFT in VASP 6.6.1, in r²SCAN, HSE06 and PBEsol, all on that one structure, with a cutoff of 450 eV, real-space projectors, Gaussian smearing of 0.05 eV, the Γ point, and the Coulomb kernel cut off across the vacuum. The PAW files are O, Si_GW, H, C and N_GW. Each energy is the difference of two self-consistent total energies, with and without the hole (ΔSCF). The hole is spherical and has no spin, and the rest of the core is frozen. The runs have no spin. The electron leaves the slab. Our own classical correction turns the thin slab, with a hole in every cell, into a thick solid with one hole. It treats the hole as a charge in a layered dielectric (after Komsa and Pasquarello, Phys. Rev. Lett. 110, 095505, 2013), whose permittivity is the slab's own answer to a field in r²SCAN. With a hole the bands' fillings are held, with few or no empty bands, so VASP's warnings of too few bands and of their order are expected. The energy is minimised until a step gains under 3 meV, or for at most 16 steps (twice, if those still gain over 30), in PBEsol from the ground state's orbitals, and then in each other functional from the last one's. That aims at the state which grows out of the ground state, though where the hole pulls an empty level down, electrons can drift into it. Charges are Bader's, from critic2, and count the hole's own. They're only a rough guide to a shift, since a hole makes its atom's basin swell, and the border between two atoms of one element moves easily. So a species' gain of Bader electrons overstates what the hole draws from the slab, most of all where its atom is bonded to the surface. A bond here is a distance within about 0.4 Å of the sum of two covalent radii.", "scale": "The calculation gives only differences, so each functional is made to match one measured line of each element, which no shift depends on: N 1s at 405.52 eV in NH3 gas (as given by Jana and Herbert, 2023); C 1s at 290.84 eV in CH4 gas (as given by Wang and Chong, 2025); O 1s at 539.9 eV in H2O gas (as given by Ozaki et al., 2016); Si 2p3/2 at 107.1 eV in SiH4 gas (our estimate from the 107.3 eV that Ozaki et al., 2016 give for Si 2p, which we take for the doublet's centre).", "known_errors": "Our lab check was on OH, water and small molecules on oxides, half of them on TiO₂. r²SCAN missed 14 measured shifts between two lines of one element in one sample by 0.30 eV on average, or 11% of their mean size (HSE06 by 0.31 eV and PBEsol by 0.29 eV), and by 1.1 at most, and had the right sign in 14 of the 14 of 0.2 eV or more. It missed 4 distances between lines of unlike elements by 0.34 eV on average, or 0.16% (HSE06 by 0.26 eV and PBEsol by 0.53 eV), and by 0.5 at most. That met our own marks. It had no case like this one, with such a species on this sort of substrate, so these values' errors may be larger. On the molecules by which we chose the PAW files, r²SCAN's shifts differed on average from those of all-electron PySCF, whose whole core relaxes, by 0.04 eV for N (1%; 8 molecules; 0.02 eV in the final-state part alone), 0.05 eV for C (1%; 10 molecules; 0.03 eV in the final-state part alone), 0.03 eV for O (2%; 8 molecules; 0.05 eV in the final-state part alone) and 0.18 eV for Si (7%; 6 molecules; 0.11 eV in the final-state part alone). In tests on a few insulators and semiconductors, a line moved by 0.03 eV on average and 0.16 at most with the holes twice as far apart, at the same coverage (21 holes, in PBEsol); by 0.03 eV on average and 0.10 at most with a thicker slab (9 holes, in PBEsol); by 0.01 eV on average and 0.08 at most with a finer k-mesh (15 holes, in PBEsol); by 0.03 eV on average and 0.13 at most with a cutoff of 600 eV and exact projectors (9 holes, in r²SCAN). Between our thin slabs of one compound, the distance of the substrate's own lines from each other varies by up to about 0.4 eV (0.7 in SrTiO₃). No shift of a surface species from a free molecule was checked against measurements, and such a one also has the error of the face's vacuum level. The lines are for this coverage, and include the field of the species in the other cells. In three PBEsol tests outside metals, a quarter of the coverage moved a line by 0.14 to 0.37 eV, or 14 to 27% of the species' change to the vacuum level. A line also depends on its structure: bonds 0.02 Å shorter moved one molecule's Hf 4f by 0.22 eV.", "substrate": {"about": "Its own lines are of a hole on one atom near the clean slab's middle, which is only 7 Å under its outermost atoms, moved by their initial-state shifts to the mean of that element's atoms there.", "binding_energy_eV": {"Si 2p3/2": {"r²SCAN": 107.84, "HSE06": 107.87, "PBEsol": 107.58}, "O 1s": {"r²SCAN": 537.27, "HSE06": 537.23, "PBEsol": 537.22}}, "electronic_permittivity_in_the_slab's_middle_in_r²SCAN": 2.2, "change_of_the_vacuum_level_from_the_clean_face's_in_r²SCAN_eV": 0.15}, "lines": [{"line": "N 1s", "atom": "N1", "which_is": "N in triazole (which has no bond to the surface), bonded to C and N", "atoms_like_it_with_itself": 1, "bond_lengths_ang": {"C": [1.32], "N": [1.35]}, "hydrogen_bonds": ["accepted from O, 1.72 Å from the H"], "height_over_the_clean_face's_outermost_heavy_atom_ang": -1.4, "binding_energy_eV": {"r²SCAN": 404.9, "HSE06": 404.94, "PBEsol": 404.98}, "shifts": [{"from": "free triazole's N bonded to C and N", "eV": {"r²SCAN": -0.89, "HSE06": -0.93, "PBEsol": -0.93}, "initial-state_part_in_r²SCAN_eV": 0.24, "final-state_part_in_r²SCAN_eV": -1.13}], "in_r²SCAN": {"bader_charge_without_and_with_the_hole_e": [-0.75, -0.76], "species'_gain_of_bader_electrons_with_the_hole": 0.12, "correction_for_the_hole's_images_already_included_eV": 2.22}}, {"line": "C 1s", "atom": "C2", "which_is": "C in triazole (which has no bond to the surface), bonded to H and 2 N", "atoms_like_it_with_itself": 1, "bond_lengths_ang": {"H": [1.08], "N": [1.32, 1.35]}, "height_over_the_clean_face's_outermost_heavy_atom_ang": -0.2, "binding_energy_eV": {"r²SCAN": 291.23, "HSE06": 291.31, "PBEsol": 291.21}, "shifts": [{"from": "free triazole's C bonded to H and 2 N (the one at 292.12 eV in r²SCAN, 1.32 and 1.36 Å from its heavy neighbours)", "eV": {"r²SCAN": -0.89, "HSE06": -0.9, "PBEsol": -0.95}, "initial-state_part_in_r²SCAN_eV": 0.13, "final-state_part_in_r²SCAN_eV": -1.02}], "in_r²SCAN": {"bader_charge_without_and_with_the_hole_e": [1.07, -0.19], "species'_gain_of_bader_electrons_with_the_hole": 0.1, "correction_for_the_hole's_images_already_included_eV": 2.23}}, {"line": "C 1s", "atom": "C3", "which_is": "C in triazole (which has no bond to the surface), bonded to H and 2 N", "atoms_like_it_with_itself": 1, "bond_lengths_ang": {"H": [1.08], "N": [1.32, 1.34]}, "height_over_the_clean_face's_outermost_heavy_atom_ang": 0.0, "binding_energy_eV": {"r²SCAN": 291.71, "HSE06": 291.81, "PBEsol": 291.67}, "shifts": [{"from": "free triazole's C bonded to H and 2 N (the one at 292.76 eV in r²SCAN, 1.32 and 1.34 Å from its heavy neighbours)", "eV": {"r²SCAN": -1.05, "HSE06": -1.06, "PBEsol": -1.1}, "initial-state_part_in_r²SCAN_eV": -0.07, "final-state_part_in_r²SCAN_eV": -0.98}], "in_r²SCAN": {"bader_charge_without_and_with_the_hole_e": [1.14, -0.19], "species'_gain_of_bader_electrons_with_the_hole": 0.1, "correction_for_the_hole's_images_already_included_eV": 2.25}}, {"line": "N 1s", "atom": "N4", "which_is": "N in triazole (which has no bond to the surface), bonded to H, C and N", "atoms_like_it_with_itself": 1, "bond_lengths_ang": {"H": [1.02], "C": [1.34], "N": [1.35]}, "hydrogen_bonds": ["donated to O, 1.81 Å from the H"], "height_over_the_clean_face's_outermost_heavy_atom_ang": -1.3, "binding_energy_eV": {"r²SCAN": 406.25, "HSE06": 406.28, "PBEsol": 406.26}, "shifts": [{"from": "free triazole's N bonded to H, C and N", "eV": {"r²SCAN": -1.39, "HSE06": -1.4, "PBEsol": -1.45}, "initial-state_part_in_r²SCAN_eV": -0.28, "final-state_part_in_r²SCAN_eV": -1.11}], "in_r²SCAN": {"bader_charge_without_and_with_the_hole_e": [-0.9, -0.97], "species'_gain_of_bader_electrons_with_the_hole": 0.11, "correction_for_the_hole's_images_already_included_eV": 2.21}}, {"line": "N 1s", "atom": "N5", "which_is": "N in triazole (which has no bond to the surface), bonded to 2 C", "atoms_like_it_with_itself": 1, "bond_lengths_ang": {"C": [1.32, 1.35]}, "height_over_the_clean_face's_outermost_heavy_atom_ang": 0.7, "binding_energy_eV": {"r²SCAN": 404.03, "HSE06": 404.08, "PBEsol": 404.09}, "shifts": [{"from": "free triazole's N bonded to 2 C", "eV": {"r²SCAN": -0.97, "HSE06": -0.97, "PBEsol": -1.03}, "initial-state_part_in_r²SCAN_eV": -0.01, "final-state_part_in_r²SCAN_eV": -0.96}], "in_r²SCAN": {"bader_charge_without_and_with_the_hole_e": [-1.27, -1.12], "species'_gain_of_bader_electrons_with_the_hole": 0.1, "correction_for_the_hole's_images_already_included_eV": 2.26}}], "agreement_of_the_functionals": {"shifts_whose_sign_they_agree_on": 5, "shifts_whose_sign_they_disagree_on": 0, "their_mean_span": "0.05 eV, or 5% of the shifts' mean size"}, "clean_face's_top_atoms'_binding_energies_in_r²SCAN_eV": ["C bonded to 3 H and Si, 0.0 Å deep: 289.00", "C bonded to 3 H and Si, 0.8 Å deep: 288.84", "C bonded to 3 H and Si, 1.9 Å deep: 288.60"], "structure": {"about": "In Å, with z along the outward normal. The atoms with lines are numbered, and the rest of the species and the slab's nearest atoms follow.", "cell_ang": [[12.857, 0.0, 0.0], [-2.052, 12.692, 0.0], [0.0, 0.0, 23.0]], "atoms": ["N1 0.00 0.00 0.00", "C2 0.22 -0.43 1.23", "C3 -1.29 0.99 1.47", "N4 -0.98 0.91 0.17", "N5 -0.55 0.15 2.18", "H 0.96 -1.20 1.44", "H -2.05 1.65 1.86", "H -1.34 1.45 -0.62", "H 0.99 -0.48 -1.33", "O -2.11 2.41 -1.94", "H -2.36 3.34 -1.85", "H 3.29 -2.26 1.28", "H 2.83 0.64 1.33", "O 1.73 -0.82 -1.90", "H -1.98 4.20 1.03", "H -1.51 -2.33 0.39", "H 0.42 3.20 1.46", "H -2.39 -2.01 1.88", "H 2.68 0.96 -0.40", "O -1.33 0.34 -3.29", "H -3.43 -0.52 -1.02", "Si -2.13 1.74 -3.44", "H 0.39 -4.14 1.30", "H 3.05 -2.36 -0.46", "H -4.18 -0.23 0.54", "C 3.80 -2.21 0.32", "C 3.39 0.83 0.42", "H 0.10 -3.85 -0.41", "C -2.32 -2.68 1.02", "O 1.67 3.10 -1.26", "H 2.01 2.61 1.90", "C 0.50 -4.58 0.31"]}, "run_times": ["the ground state of a slab in VASP, in PBEsol and then r²SCAN and then HSE06, with its answer to a field (168 atoms): 1,679 s on 16 vCPUs (AMD EPYC).", "a core hole of a slab in VASP, in PBEsol and then r²SCAN and then HSE06, 5 runs (168 atoms): 928 to 1,274 s each on 16 vCPUs (AMD EPYC, Intel Xeon)."]}